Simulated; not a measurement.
{"formula": "Li3Tc2O6", "space_group": "C2/m", "property": "electric field gradients and quadrupole couplings", "method": {"name": "r²SCAN", "program": "dft", "known_error": "In our tests on 74 crystals, none a known magnet or with a U, 83 quadrupole couplings lay typically 10% from the measured ones, but small ones can be far off, and in four salts with nearly degenerate d orbitals Fe's Mössbauer splittings were mostly 1.6 to 3 times too large."}, "notes": ["The gradients are for atoms at rest. Vzz is the tensor's principal value of largest size. A coupling is the size of eQVzz/h, for the isotope's tabulated quadrupole moment Q (Stone, IAEA, INDC(NDS)-0833, 2021). A site's number counts its element's sites in the structure's order.", "The remaining notes are on the crystal's structure and ground state.", "r²SCAN can choose the wrong magnetic order, or give one to a crystal that really has none."], "caution": "Some of these results are doubtful; see the notes after them.", "values": {"sites": {"Li1": {"Vzz_1e21_V_per_m2": 0.127, "asymmetry": 0.65, "Vzz_axis": "at 38° to its shortest bond (to O)", "isotope": "7Li", "quadrupole_coupling_size_MHz": 0.123, "highest_NQR_line_MHz": 0.065}, "Li2": {"Vzz_1e21_V_per_m2": -0.036, "asymmetry": 0.74, "Vzz_axis": "at 47° to its shortest bond (to O)", "isotope": "7Li", "quadrupole_coupling_size_MHz": 0.035, "highest_NQR_line_MHz": 0.019}, "Tc": {"Vzz_1e21_V_per_m2": -4.76, "asymmetry": 0.88, "isotope": "99Tc", "quadrupole_coupling_size_MHz": 14.8, "highest_NQR_line_MHz": 2.31}, "O1": {"Vzz_1e21_V_per_m2": -4.17, "asymmetry": 0.62, "isotope": "17O", "quadrupole_coupling_size_MHz": 2.58, "highest_NQR_line_MHz": 0.727}, "O2": {"Vzz_1e21_V_per_m2": -5.84, "asymmetry": 0.33, "isotope": "17O", "quadrupole_coupling_size_MHz": 3.61, "highest_NQR_line_MHz": 1.06}}}, "structure": {"cell": {"a": 5.07, "b": 8.565, "c": 5.069, "beta": 105.68}, "sites": [["Li", "2a", 0, 0, 0], ["Li", "4h", 0, 0.1637, 0.5], ["Tc", "4g", 0, 0.356, 0], ["O", "4i", 0.2533, 0, 0.7457], ["O", "8j", 0.2379, 0.1815, 0.2138]], "relaxed_in": "r²SCAN", "starting_structure": "a calculated one from the Open Quantum Materials Database"}, "ground_state": {"method": "r²SCAN", "program": "dft", "energy_above_hull_meV_per_atom": 55, "magnetic_order": "antiferromagnetic"}, "notes_on_the_results": {"notes": ["The gradients are those of the magnetic state, whose order, uneven filling of the orbitals or slight distortion can give a site a gradient or an asymmetry that the structure's symmetry forbids. Where it makes a site's atoms differ, the largest is given. Vzz runs from −5.84 to −3.99 at O2. An NQR line leaves out the hyperfine field of that order, which would split it.", "Where the asymmetry is near 1, Vzz's sign and axis say little.", "The remaining notes are on the crystal's structure and ground state.", "In its magnetic order, a distortion strains the crystal by up to 0.3% and shifts atoms by up to 0.04 Å, which is averaged out in the structure that is given.", "Without a U, the gap in r²SCAN of a compound with moments on an open d shell can be several times too narrow."]}, "run_times": {"this_property": ["r²SCAN single point with electric field gradients (22 atoms, 192 k-points, spin-polarised): 13 s on 16 vCPUs (AMD EPYC)."]}}